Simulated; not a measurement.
{"formula": "Pt3Ag2", "space_group": "R-3m", "property": "orbital make-up of the electronic states", "method": {"name": "r²SCAN, with Löwdin's projections of the states", "program": "our DFT code", "known_error": "In our tests on 61 crystals, our DFT code and VASP agreed within 0.05 eV on a centre and 1 point on a share nine times in ten, but another choice of orbitals often changes a share by 10 to 60% of itself, and typically moves a centre by 0.1 eV, or by 0.3 for an early metal's d and 0.7 for a metal's p."}, "notes": ["Our DFT code projects the states on free atoms' orbitals, made orthogonal by Löwdin's method, and our own script averages over energy, so counts and shares are approximate.", "A shell's centre is the mean energy of the middle 80% of its filled states, over all its element's atoms, and its marks are the means around their 10% and 90% points. Its count includes its share of the bonds, so a formally empty shell has one too.", "Energies are from the Fermi level, and states are counted down to −12 eV. A shell may have gaps between its marks, so its centre is a mean and needn't be a level. Weight in a distant band can pull a mark far out, and the centre too.", "Densities of states are of both spins, and are converged to about 5%, except beside narrow peaks and in dips. Those at the Fermi level are averaged over about 0.1 eV, so beside a steep edge they take in its tail.", "The rest of the states lies in shells that aren't named, such as most elements' outer s, or in no orbital, as between the atoms. Most metals' empty p shells aren't projected on, so their neighbours' counts and shares take in part of that weight.", "These states are calculated without spin–orbit coupling, which would split Pt 5d."], "structure": {"cell": {"a": 2.774, "c": 35.715}, "sites": [["Pt", "3a", 0, 0, 0], ["Pt", "6c", 0, 0, 0.1998], ["Ag", "6c", 0, 0, 0.4003]], "relaxed_in": "r²SCAN", "starting_structure": "a calculated one from the Alexandria database"}, "values": {"filled_shells": {"Pt 5d": {"electrons_per_atom": 9.0, "centre_eV": -2.88, "lower_mark_eV": -5.6, "upper_mark_eV": -0.6}, "Ag 4d": {"electrons_per_atom": 9.8, "centre_eV": -4.42, "lower_mark_eV": -6.0, "upper_mark_eV": -2.4}}, "states_at_the_fermi_level_per_eV_per_atom": 0.75, "mean_states_per_eV_per_atom_in_ranges_from_the_fermi_level": {"−1.5 to 0 eV": 1.2, "−0.3 to 0 eV": 1.09, "0 to 0.3 eV": 0.51, "0 to 1.5 eV": 0.35}, "shares_at_the_fermi_level_percent": {"Pt 5d": 82, "Ag 4d": 5, "the rest": 13}, "states_at_the_fermi_level_per_eV_per_atom_of_its_element": {"Pt 5d": 1.02, "Ag 4d": 0.1}}, "ground_state": {"method": "r²SCAN", "program": "our DFT code", "energy_above_hull_meV_per_atom": 22, "magnetic_order": "none"}, "notes_on_the_results": {"notes": ["Within 1.5 eV of the Fermi level the density of states, per eV and atom and averaged over about 0.1 eV, is highest (1.79) at −1.15 eV. Within 1.5 eV of the Fermi level it is lowest (0.28) at +1.45 eV."]}, "run_times": {"this_property": ["Our DFT code, r²SCAN single point with density of states (5 atoms, 15×15×15 k-mesh, 27×27×27 k-mesh for the density of states): 38 s on 16 vCPUs (AMD EPYC)."]}}